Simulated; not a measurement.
{"formula": "BaYBSe4", "space_group": "P2_1/m", "property": "large polarons", "method": {"name": "r²SCAN+rVV10, by Fröhlich's model and Feynman's solution of it, from the band masses, the Born charges and the vibrations at Γ, with the response to a field in r²SCAN", "program": "dft", "known_error": "In our tests on six simple semiconductors and halides, the electrons' coupling lay within 20% of the value that follows from measurements in five (listed by Devreese, arXiv:cond-mat/0004497) and was half of it in CuCl (whose measured phonon we took from memory), and holes, edges of d or f bands and compounds of Pb, Bi or Po weren't tested."}, "notes": ["Spin–orbit coupling is left out. Where an edge is made of the levels of Se, other than s levels, it can change that carrier's mass severalfold, and the other values change with the mass.", "Masses are in electron masses, at the polar phonons' energy from each band edge, and α is the Fröhlich coupling. The model leaves out short-range forces, which can trap a carrier whatever its α.", "Here k is in the reciprocal vectors of the cell that is given.", "The remaining notes are on the crystal's structure and ground state.", "The gap in r²SCAN+rVV10 is typically 20 to 30% too narrow, by our tests."], "caution": "Some of these results are doubtful; see the notes after them.", "structure": {"cell": {"a": 6.417, "b": 6.679, "c": 8.591, "beta": 108.42}, "sites": [["Ba", "2e", 0.2257, 0.25, 0.4299], ["Y", "2e", 0.2665, 0.25, 0.9454], ["B", "2e", 0.7088, 0.25, 0.8159], ["Se", "2e", 0.8938, 0.25, 0.6529], ["Se", "2e", 0.8988, 0.25, 0.061], ["Se", "4f", 0.4964, 0.5043, 0.2262]], "relaxed_in": "r²SCAN+rVV10", "starting_structure": "a calculated one from the Alexandria database"}, "values": {"electron_frohlich_coupling": null, "electron_polaron_binding_meV": null, "electron_polaron_mass_m_e": null, "hole_frohlich_coupling": null, "hole_polaron_binding_meV": null, "hole_polaron_mass_m_e": null, "mean_longitudinal_polar_phonon_meV": null}, "ground_state": {"method": "r²SCAN+rVV10", "program": "dft", "energy_above_hull_meV_per_atom": 39, "magnetic_order": "none"}, "notes_on_the_results": {"notes": ["A vibration at Γ is imaginary, at 60i cm⁻¹, so the crystal would distort. That vibration's kinetic energy is 76% Se and 23% Y.", "ε∞ is 6.22. What follows is for the undistorted crystal, and leaves out any vibration that stays imaginary with the long wave's own field. By the others, 1/ε∞ − 1/ε₀, as a mean over directions, is 0.0813. The longitudinal polar modes that screen most lie between 14 and 30 meV. Of all this, only ε∞ counts as a value.", "Electrons, at the zone-boundary point k = (0.5, 0, 0): the conductivity mass is 0.82, and α uses ⟨√m⟩² = 0.93. Summed over the polar modes, α is 1.98, and with a mean phonon of 23 meV the length √(ħ/2mω) is 13.3 Å. The polaron is bound by 46.7 meV, and its mass is 1.3. With the band's anisotropy, the coupling is taken to add to the polaron's mass as α = 2.39 would in a round band. By direction and band, the masses run from about 0.51 to 3.0 or more, so one mass stands for them only roughly. None of these numbers for the electrons counts as a value, since the crystal would distort.", "Holes, at Γ: the conductivity mass is 0.55, and α uses ⟨√m⟩² = 0.75. Summed over the polar modes, α is 1.76, and with a mean phonon of 23 meV the length √(ħ/2mω) is 14.8 Å. The polaron is bound by 42.0 meV, and its mass is 0.89. With the band's anisotropy, the coupling is taken to add to the polaron's mass as α = 2.43 would in a round band. By direction and band, the masses run from about 0.23 to 2.3 or more, so one mass stands for them only roughly. None of these numbers for the holes counts as a value, since the crystal would distort."]}, "run_times": {"this_property": ["r²SCAN+rVV10 finite-difference Γ-point phonons with their ground state (14 atoms, 48 k-points): 5.0 min on 16 vCPUs (Intel Xeon).", "r²SCAN DFPT permittivity and Born charges with their ground state (14 atoms, 48 k-points, further k-points of its own for the field's response): 2.0 min on 16 vCPUs (Intel Xeon).", "r²SCAN+rVV10 single point with band energies, 2 runs (14 atoms, 24 k-points, bands at 105 k-points): 17 s each on 16 vCPUs (Intel Xeon).", "Together these used 2.0 vCPU-hours."]}}